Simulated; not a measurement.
{"formula": "YSc2In3Se6", "space_group": "C2/m", "property": "band gap", "method": {"name": "HSE06, without phonons or spin–orbit coupling, but for the values that name the coupling", "program": "dft"}, "notes": ["Coordinates of k are in the reciprocal axes of the conventional cell."], "structure": {"cell": {"a": 6.879, "b": 11.895, "c": 7.959, "beta": 106.67}, "sites": [["Y", "2a", 0, 0, 0], ["Sc", "4g", 0, 0.3332, 0], ["In", "2d", 0, 0.5, 0.5], ["In", "4h", 0, 0.1625, 0.5], ["Se", "4i", 0.2799, 0, 0.7994], ["Se", "8j", 0.2414, 0.1733, 0.2053]], "relaxed_in": "r²SCAN+rVV10", "starting_structure": "a calculated one from the Alexandria database"}, "values": {"band_gap_eV": 0.73, "gap_type": "indirect", "valence_top_at": "zone-boundary point k = (0, 0, 0.5)", "conduction_bottom_at": "zone-boundary point k = (0, 1, 0)", "least_direct_gap_eV": 1.25, "least_direct_gap_at": "zone-boundary point k = (0, 0, 0.5)", "band_gap_with_spin_orbit_eV": 0.71}, "ground_state": {"method": "r²SCAN+rVV10", "program": "dft", "energy_above_hull_meV_per_atom": 40, "band_gap_eV": 0.44, "magnetic_order": "none"}, "notes_on_the_results": {"notes": ["The gap with spin–orbit coupling is HSE06's, less the 0.02 eV that the coupling takes from the gap in r²SCAN on this structure."], "on_the_method": {"known_error": "In our tests on 27 semiconductors to which it gave under 1 eV, HSE06 missed the measured gap by 0.2 eV on average."}}, "run_times": {"this_property": ["HSE06 single point with band energies (12 atoms, 48 k-points, bands at 4 k-points): 52 s on 16 vCPUs (AMD EPYC).", "r²SCAN single point (12 atoms, 30 k-points): 13 s on 4 vCPUs (AMD EPYC).", "r²SCAN single point (12 atoms, 160 k-points): 11 s on 16 vCPUs (AMD EPYC).", "r²SCAN single point with band energies, 2 runs (12 atoms, 84 k-points): 10 s (bands at 36 k-points) and 17 s (bands at 135 k-points) on 16 vCPUs (AMD EPYC).", "r²SCAN+SOC single point with band energies (12 atoms, 48 k-points, with a search for the band edges over many further k-points): 23 s on 16 vCPUs (AMD EPYC).", "Together these used 31 vCPU-minutes.", "Of these, the runs added for a study of the band edges with spin–orbit coupling (methods run: r²SCAN, r²SCAN+SOC) used 17 vCPU-minutes.", "A calculation may also rest on runs that weren't added for it."]}}